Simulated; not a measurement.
{"formula": "Pb2CdPuO6", "space_group": "C2/m", "property": "band gap", "method": {"name": "HSE06, without phonons or spin–orbit coupling", "program": "dft", "known_error": "We have no test on such magnets, and in our tests on four magnetic dioxides of actinides HSE06 missed the measured gap by 0.3 eV on average."}, "notes": ["Whether the gap is direct is judged in the zone of the magnetic cell, which is twice as large as the crystal's primitive cell and folds its bands.", "Spin–orbit coupling, which is left out, splits a partly filled f shell, and may change this gap markedly.", "The remaining notes are on the crystal's structure and ground state.", "A partly filled 5f shell has several states in r²SCAN, and a calculation can end in one that is up to 0.1 eV per atom above the lowest, with another gap and another ranking of the magnetic orders.", "r²SCAN puts the filled 5f levels of plutonium too high and the empty ones too low, so the real gap may be much wider than r²SCAN's, as it was by 1.5 to 2 eV in our tests of three dioxides.", "r²SCAN can choose the wrong magnetic order, or give one to a crystal that really has none."], "caution": "The crystal's structure or ground state is in some doubt; see the notes after the results.", "values": {"band_gap_eV": 2.48, "gap_type": "indirect, but nearly direct", "least_direct_gap_eV": 2.49, "band_gap_with_spin_orbit_eV": null}, "structure": {"cell": {"a": 10.501, "b": 5.912, "c": 6.24, "beta": 126.8}, "sites": [["Pb", "4i", 0.2525, 0, 0.697], ["Cd", "2a", 0, 0, 0], ["Pu", "2d", 0, 0.5, 0.5], ["O", "4i", 0.2861, 0, 0.2005], ["O", "8j", 0.0705, 0.2498, 0.3293]], "relaxed_in": "r²SCAN", "starting_structure": "a calculated one from the Alexandria database"}, "ground_state": {"method": "r²SCAN", "program": "dft", "energy_above_hull_meV_per_atom": 48, "band_gap_eV": 1.14, "band_gap_with_spin_orbit_eV": 1.08, "magnetic_order": "antiferromagnetic"}, "notes_on_the_results": {"notes": ["HSE06 with spin–orbit coupling isn't set up here for magnets. The change that the coupling makes in r²SCAN would leave a gap of 2.42 eV, but what it does to this partly filled shell there needn't hold in HSE06.", "The remaining notes are on the crystal's structure and ground state.", "The ground state's moments on plutonium are the spins alone, without the orbital moments that spin–orbit coupling brings. The real moments on plutonium, and their order, may be quite different, or they may vanish."]}, "run_times": {"this_property": ["HSE06 single point with band energies, 2 runs (20 atoms, 24 k-points, bands at 6 k-points, spin-polarised): 5.8 to 13 min each on 16 vCPUs.", "PBEsol+U single point, 2 runs (20 atoms, 12 k-points, spin-polarised): 35 to 36 s each on 4 vCPUs (Intel Xeon).", "PBEsol+U search for the lowest filling of the orbitals (20 atoms, 12 k-points, spin-polarised, light settings): 1.8 min on 4 vCPUs (Intel Xeon).", "Together these used 5.3 vCPU-hours."]}}